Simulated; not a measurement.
{"formula": "GaSnF4", "space_group": "C2/m", "property": "phonon spectrum", "method": {"name": "harmonic phonons by finite displacements in r²SCAN", "program": "Our DFT code for the forces and phonopy 4.13 for the interpolation, with our own scripts for the force constants and sums", "known_error": "In our tests of r²SCAN, 11 of 136 crystals with a measured structure had an imaginary mode, and in 7 crystals whose lowest mode was at 20i to 73i cm⁻¹, VASP's lay within 9 cm⁻¹ of it."}, "notes": ["The force constants are from frozen waves at 6 distinct wavevectors, on a superlattice that is at least 8 Å across.", "The LO–TO splitting is from Born charges and ε∞ found by perturbation theory in our DFT code with r²SCAN.", "The optical frequencies at Γ are without the shift of the longitudinal modes.", "The zone's boundary is listed only where a wave doubles the cell.", "The dispersion's lines are in the reciprocal axes of the conventional cell, and run from Γ up to the wave that doubles the primitive cell. A point with * is interpolated, which is least sure for the lowest branches, and can make a real mode imaginary. At ζ = 0 the longitudinal modes have their shift for that direction. On a superlattice under 10 Å across, a low mode with * can be off by half or more, as one was in our test of HfVGe.", "A negative frequency is an imaginary one.", "Wavevectors q are in the reciprocal axes of the conventional cell.", "The values leave out spin–orbit coupling.", "The remaining notes are on the crystal's structure and ground state.", "The gap of a halide in r²SCAN is typically 25 to 35% too narrow, by our tests."], "caution": "Some of these results are doubtful; see the notes after them.", "values": {"has_imaginary_modes": true, "most_imaginary_frequency_cm-1": -40, "most_imaginary_at": "q = (1, 0, 0)", "highest_frequency_cm-1": 585, "optical_frequencies_at_gamma_cm-1": [-40, 58, 63, 78, 81, 89, 98, 108, 116, 128, 135, 145, 161, 172, 177, 199, 201, 203, 213, 217, 236, 242, 248, 284, 284, 321, 332, 345, 358, 460, 468, 491, 538], "highest_longitudinal_frequency_at_gamma_cm-1": 585, "frequencies_at_zone_boundary_cm-1": {"q = (1, 0, 0)": [-40, 35, 42, 43, 43, 52, 64, 78, 108, 113, 114, 116, 133, 133, 153, 172, 174, 187, 187, 193, 205, 216, 223, 237, 244, 259, 276, 279, 318, 342, 346, 352, 463, 471, 548, 578], "q = (1, 0, 1/2)": [-39, 39, 40, 45, 47, 73, 77, 79, 87, 92, 106, 122, 130, 146, 156, 159, 166, 186, 194, 196, 200, 217, 223, 251, 252, 277, 288, 314, 314, 316, 343, 352, 463, 499, 503, 576], "q = (0, 0, 1/2)": [-38, -31, 32, 45, 46, 58, 61, 76, 93, 104, 109, 129, 129, 136, 162, 172, 183, 194, 195, 199, 203, 208, 219, 236, 252, 276, 280, 317, 318, 320, 337, 355, 466, 501, 507, 554], "q = (1/2, 1/2, 0)": [42, 52, 54, 65, 68, 77, 84, 107, 108, 118, 128, 141, 151, 151, 157, 172, 175, 186, 193, 203, 214, 216, 233, 256, 258, 275, 287, 296, 306, 344, 371, 411, 460, 478, 507, 566], "q = (1/2, 1/2, 1/2)": [49, 50, 53, 58, 75, 78, 85, 93, 97, 114, 125, 130, 138, 154, 159, 170, 184, 186, 193, 209, 211, 222, 240, 253, 263, 290, 294, 299, 303, 336, 369, 379, 463, 498, 507, 560]}, "dispersion_cm-1": {"(ζ, 0, 0)": {"ζ = 0": [-40, 0, 0, 0, 58, 64, 78, 81, 96, 98, 108, 116, 128, 135, 145, 172, 177, 194, 199, 201, 208, 213, 217, 236, 242, 251, 284, 285, 321, 332, 345, 358, 460, 472, 538, 582], "ζ = 1/2*": [-40, 22, 23, 30, 53, 54, 78, 80, 96, 108, 110, 117, 131, 133, 148, 170, 178, 186, 197, 198, 208, 214, 221, 235, 243, 254, 278, 285, 319, 337, 345, 356, 462, 472, 542, 581], "ζ = 1": [-40, 35, 42, 43, 43, 52, 64, 78, 108, 113, 114, 116, 133, 133, 153, 172, 174, 187, 187, 193, 205, 216, 223, 237, 244, 259, 276, 279, 318, 342, 346, 352, 463, 471, 548, 578]}, "(0, ζ, 0)": {"ζ = 0": [-40, 0, 0, 0, 61, 63, 78, 81, 89, 98, 108, 128, 135, 145, 161, 162, 172, 199, 201, 203, 213, 217, 219, 236, 248, 284, 285, 286, 332, 345, 358, 458, 460, 468, 491, 538], "ζ = 1/2*": [43, 52, 56, 56, 73, 77, 84, 101, 109, 124, 126, 140, 152, 155, 158, 166, 178, 185, 194, 205, 209, 220, 233, 255, 258, 275, 288, 295, 306, 344, 370, 413, 460, 478, 506, 566], "ζ = 1": [-40, 35, 42, 43, 43, 52, 64, 78, 108, 113, 114, 116, 133, 133, 153, 172, 174, 187, 187, 193, 205, 216, 223, 237, 244, 259, 276, 279, 318, 342, 346, 352, 463, 471, 548, 578]}, "(0, 0, ζ)": {"ζ = 0": [-40, 0, 0, 0, 58, 74, 78, 81, 98, 108, 109, 116, 128, 135, 159, 172, 177, 179, 199, 201, 206, 213, 219, 236, 242, 280, 285, 311, 321, 332, 345, 358, 460, 491, 538, 541], "ζ = 1/4*": [-39, -20, 22, 42, 58, 59, 70, 79, 98, 98, 107, 124, 130, 137, 163, 172, 180, 184, 196, 200, 203, 212, 219, 239, 245, 278, 281, 309, 320, 335, 336, 357, 463, 494, 523, 550], "ζ = 1/2": [-38, -31, 32, 45, 46, 58, 61, 76, 93, 104, 109, 129, 129, 136, 162, 172, 183, 194, 195, 199, 203, 208, 219, 236, 252, 276, 280, 317, 318, 320, 337, 355, 466, 501, 507, 554]}}, "density_of_states": {"bin_width_cm-1": 40, "percent_of_modes": [3, 11, 13, 13, 13, 10, 8, 7, 6, 3, 0, 4, 4, 2, 2], "percent_imaginary": 1.1}, "mean_frequency_cm-1": null, "zero_point_energy_meV_per_atom": null, "vibrational_entropy_J_per_K_mol_atoms": null, "isochoric_heat_capacity_J_per_K_mol_atoms": null}, "structure": {"cell": {"a": 14.558, "b": 4.039, "c": 7.294, "beta": 116.92}, "sites": [["Ga", "4i", 0.0115, 0, 0.1753], ["Sn", "4i", 0.2409, 0, 0.764], ["F", "4i", 0.0876, 0, 0.7271], ["F", "4i", 0.1388, 0, 0.4056], ["F", "4i", 0.2751, 0, 0.1202], ["F", "4i", 0.4887, 0, 0.7911]], "relaxed_in": "r²SCAN", "starting_structure": "a calculated one from the Alexandria database"}, "ground_state": {"method": "r²SCAN", "program": "our DFT code", "energy_above_hull_meV_per_atom": 126, "magnetic_order": "none"}, "notes_on_the_results": {"notes": ["There are imaginary modes at 4 of the 6 wavevectors that were calculated. The lowest calculated mode is 40i cm⁻¹ at the zone-boundary point q = (1, 0, 0). It has 98% of its kinetic energy on Ga, and moves the atoms mostly along b. Ga moves furthest. So the crystal would distort at 0 K, unless zero-point motion prevents it. Heat can make such a structure stable, which harmonic phonons can't show.", "The sums over the modes don't count as values, since they need every mode to be real. With every imaginary mode, which is 1.1% of all, taken as a real one of the same size, the sums over the zone give a mean frequency of 216 cm⁻¹, a zero-point energy of 40.1 meV per atom, and at 298 K an entropy of 31.4 and a heat capacity of 22.3 J/(K·mol of atoms)."]}, "run_times": {"this_property": ["Our DFT code, r²SCAN single point, 25 runs (12 atoms, 72 k-points): 12 to 20 s each on 4 vCPUs (AMD EPYC), summing to 7.0 min.", "Our DFT code, r²SCAN single point, 72 runs (24 atoms, 36 k-points): 8 to 18 s each on 16 vCPUs, summing to 13 min.", "Our DFT code, r²SCAN DFPT permittivity and Born charges with their ground state (12 atoms, 48 k-points, further k-points of its own for the field's response): 8 s on 16 vCPUs (AMD EPYC).", "phonopy, phonon spectrum and thermal properties from given force constants (12 atoms): 5 s on 4 vCPUs (AMD EPYC).", "phonopy, phonon density of states from given force constants (12 atoms): 3 s on 4 vCPUs (AMD EPYC).", "phonopy, phonon dispersion from given force constants (12 atoms): 1 s on 4 vCPUs (AMD EPYC).", "Together these used 4.0 vCPU-hours."]}}